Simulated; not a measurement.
{"formula": "HgRe2O8", "space_group": "P-3", "property": "effective masses", "method": {"name": "r²SCAN+rVV10 without spin–orbit coupling or phonons, as the bare bands' conductivity masses, averaged over each edge's carriers at 300 K", "program": "The DFT code and BoltzTraP2 26.3.1", "known_error": "We have no test on bands as narrow as its holes', whose masses depend strongly on the functional, and whose real carriers often hop as small polarons, while in our tests the electrons' masses of 12 semiconductors were 8% off HSE06's."}, "notes": ["A carrier's mass is the harmonic mean over directions.", "The distance to the next band is the least at one k-point, among the states within 0.1 eV of the edge.", "Spin–orbit coupling on its heavy atoms can change the masses markedly.", "Coordinates of k are in the reciprocal axes of the conventional cell.", "The remaining notes are on the crystal's structure and ground state.", "The gap in r²SCAN+rVV10 is typically 20 to 30% too narrow, by our tests."], "caution": "The crystal's structure or ground state is in some doubt; see the notes after the results.", "values": {"electron_mass_mₑ": 2.0, "electron_masses_by_direction_mₑ": {"in the ab plane": 1.8, "along c": 2.6}, "electron_density_of_states_mass_mₑ": 3.0, "effective_density_of_conduction_states_at_300_K_per_cm3": 1.3e+20, "conduction_bottom_at": "near k = (0.33, 0.33, 0.33)", "distance_to_the_next_conduction_band_eV": 0.96, "hole_mass_mₑ": 4.7, "hole_masses_by_direction_mₑ": {"in the ab plane": 4.3, "along c": 5.8}, "hole_density_of_states_mass_mₑ": 8.2, "effective_density_of_valence_states_at_300_K_per_cm3": 5.9e+20, "valence_top_at": "L", "distance_to_the_next_valence_band_eV": 0.01}, "structure": {"cell": {"a": 5.468, "c": 7.338}, "sites": [["Hg", "1a", 0, 0, 0], ["Re", "2d", "1/3", "2/3", 0.2673], ["O", "2d", "1/3", "2/3", 0.499], ["O", "6g", 0.0439, 0.3575, 0.1878]], "relaxed_in": "r²SCAN+rVV10", "starting_structure": "a calculated one, made by putting other elements into a structure from the Materials Project or the Crystallography Open Database and relaxing it with the learned potential PET-OMat"}, "ground_state": {"method": "r²SCAN+rVV10", "program": "dft", "energy_above_hull_meV_per_atom": 40, "magnetic_order": "none"}, "notes_on_the_results": {"notes": ["The remaining notes are on the crystal's structure and ground state.", "The crystal's relaxation moved far from the starting structure.", "The crystal lies 40 meV per atom above another structure of this formula, one built by analogy with a form of PbRe₂O₈, in space group P31m."]}, "run_times": {"this_property": ["r²SCAN+rVV10 single point with band energies, 2 runs (11 atoms, 48 k-points): 7 s (bands at 1 k-point) and 19 s (bands at 52 k-points) on 4 vCPUs (Intel Xeon).", "r²SCAN+rVV10 single point with band energies, 4 runs (11 atoms, 48 k-points): from 8 s (bands at 320 k-points) to 12 s (bands at 286 k-points) on 16 vCPUs (AMD EPYC), summing to 38 s.", "BoltzTraP2, band interpolation and Boltzmann transport (11 atoms, 3 bands, 409 irreducible k-points): 7 s on 4 vCPUs (AMD EPYC).", "Together these used 12 vCPU-minutes."]}}